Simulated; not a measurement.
{"formula": "Nb5Cu4Si4", "space_group": "I4/m", "property": "orbital make-up of the electronic states", "method": {"name": "r²SCAN, with Löwdin's projections of the states", "program": "our DFT code", "known_error": "In our tests on 61 crystals, our DFT code and VASP agreed within 0.05 eV on a centre and 1 point on a share nine times in ten, but another choice of orbitals often changes a share by 10 to 60% of itself, and typically moves a centre by 0.1 eV, or by 0.3 for an early metal's d and 0.7 for a metal's p."}, "notes": ["Our DFT code projects the states on free atoms' orbitals, made orthogonal by Löwdin's method, and our own script averages over energy, so counts and shares are approximate.", "A shell's centre is the mean energy of the middle 80% of its filled states, over all its element's atoms, and its marks are the means around their 10% and 90% points. Its count includes its share of the bonds, so a formally empty shell has one too.", "Energies are from the Fermi level, and states are counted down to −12 eV, or −17 for Nb 4d and Si 3p. A shell may have gaps between its marks, so its centre is a mean and needn't be a level. Weight in a distant band can pull a mark far out, and the centre too.", "Densities of states are of both spins, and are converged to about 5%, except beside narrow peaks and in dips. Those at the Fermi level are averaged over about 0.1 eV, so beside a steep edge they take in its tail.", "The rest of the states lies in shells that aren't named, such as most elements' outer s, or in no orbital, as between the atoms. Most metals' empty p shells aren't projected on, so their neighbours' counts and shares take in part of that weight."], "structure": {"cell": {"a": 10.178, "c": 3.592}, "sites": [["Nb", "2a", 0, 0, 0], ["Nb", "8h", 0.3042, 0.3703, 0], ["Cu", "8h", 0.1035, 0.581, 0], ["Si", "8h", 0.0586, 0.2536, 0]], "relaxed_in": "r²SCAN", "starting_structure": "a measured one from the Crystallography Open Database"}, "values": {"filled_shells": {"Nb 4d": {"electrons_per_atom": 4.4, "centre_eV": -2.46, "lower_mark_eV": -6.0, "upper_mark_eV": -0.7}, "Cu 3d": {"electrons_per_atom": 9.7, "centre_eV": -3.8, "lower_mark_eV": -5.1, "upper_mark_eV": -2.3}, "Si 3p": {"electrons_per_atom": 3.1, "centre_eV": -3.84, "lower_mark_eV": -6.2, "upper_mark_eV": -1.4}}, "states_at_the_fermi_level_per_eV_per_atom": 0.28, "mean_states_per_eV_per_atom_in_ranges_from_the_fermi_level": {"−1.5 to 0 eV": 0.54, "−0.3 to 0 eV": 0.3, "0 to 0.3 eV": 0.29, "0 to 1.5 eV": 0.38}, "shares_at_the_fermi_level_percent": {"Nb 4d": 72, "Si 3p": 11, "Cu 3d": 9, "the rest": 8}, "states_at_the_fermi_level_per_eV_per_atom_of_its_element": {"Nb 4d": 0.52, "Cu 3d": 0.078, "Si 3p": 0.099}}, "ground_state": {"method": "r²SCAN", "program": "our DFT code", "energy_above_hull_meV_per_atom": 0, "magnetic_order": "none"}, "notes_on_the_results": {"notes": ["Within 1.5 eV of the Fermi level the density of states, per eV and atom and averaged over about 0.1 eV, is highest (0.76) at −1.20 eV. Within 1.5 eV of the Fermi level it is lowest (0.28) at the Fermi level."]}, "run_times": {"this_property": ["Our DFT code, r²SCAN single point with density of states (13 atoms, 11×11×11 k-mesh, 19×19×19 k-mesh for the density of states): 1.7 min on 16 vCPUs (AMD EPYC)."]}}